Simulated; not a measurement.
{"fragment": "Al(Me-amd)(C2H5)", "formula": "AlC6H14N2", "abbreviations": {"Me-amd": "N,N'-dimethylacetamidinate, C4H9N2"}, "face": "IrAl(110)", "about": "Part of a network of reactions for the thermal atomic layer deposition of IrAl on itself. The slab was cut from the crystal at rev-vdW-DF2's lattice (a = 3.006 Å), and is 6.5 Å thick, with its lowest 50% of atoms held and Al and Ir outermost. In rev-vdW-DF2 it had the lowest surface energy, by only 1 to 3%, of 8 endings of 5 low-index faces that aren't polar, each in its smallest cell, at chemical potentials midway between those of the film's equilibria with its two neighbouring solids. In rev-vdW-DF2's tests of this slab with Cl, CO and an adatom, a finer k-mesh than the energies' moved an energy of adsorption by up to 0.04 eV (2.2%), a wider cell (where the site was the same) by 0.02 eV (1.0%), and more held layers by 0.08 eV (4.1%), where the percentages are of those energies' mean size.", "method": "Plane-wave PAW DFT. rev-vdW-DF2 made the structures and vibrations, from starts that learned potentials proposed, and r²SCAN+rVV10, optB88-vdW and RPBE are single points on those structures. optB88-vdW is close kin to rev-vdW-DF2, so their agreement shows little, and RPBE has no dispersion, so it binds large fragments too weakly. A star marks what is adsorbed. Each fragment is alone in its cell on a clean face, where a film that grows is crowded and rough. Energies are electronic, with no zero-point energy unless they say so. The slab is Al32Ir32, with its lowest 32 atoms held, in a cell of 1.02 nm² by 25 Å, with a dipole correction. Its k-mesh is 2×2 shifted for structures and 3×3 for energies, which are extrapolated from a Gaussian smearing of 0.2 eV. Each energy had a search for lower electronic states. rev-vdW-DF2's also tested for a magnet, and the other methods have spin only where it found one. Free molecules and solids were relaxed in rev-vdW-DF2 too, in cells and meshes of their own, and each method has one cutoff for them and the slab. Atoms count as bonded within 1.22 times the sum of their covalent radii plus 0.1 Å, and hollows of different stacking aren't told apart. Wavenumbers are with the slab held still, so by the reduced mass the stretch of a bond to one of its atoms is too low, by up to about half where that atom is much the lighter.", "search": "The learned potential PET-MAD relaxed 112 starts, which were made by docking it at random sites. It then tried 96 changes to the lowest. Another learned potential relaxed 144 more starts. DFT relaxed 5 of the proposed structures.", "known_errors": ["Against 9 binding energies of H, O and small molecules on Ru, Rh and Ir, derived from measurements, the mean absolute error was 0.33 eV (29% of the mean size) in rev-vdW-DF2, 0.49 (43%) in r²SCAN+rVV10, 0.33 (29%) in optB88-vdW and 0.29 (25%) in RPBE. In rev-vdW-DF2, all of them were too strong. RPBE's error is mostly that of NH₃ and two alkanes, which it binds too weakly or not at all. In rev-vdW-DF2, 7 differences between them of over 0.2 eV (0.61 on average) were 25% off, and 100% had the right sign. So rev-vdW-DF2 missed our pass mark (0.2 eV and 25%, with differences under 50% off and 85% right in sign). Trends between faces are barely tested. No measured case had a halogen, a precursor or a large ligand, or was on Mo or a compound.", "In all 26 whole reactions that were checked against tabulated enthalpies (of metal halides, carbonyls and RuO₄), all four methods put the way from the gaseous precursor to the film too far uphill, by a mean 1.6 to 1.9 eV a molecule (47% to 57% of the mean size). Their spread doesn't show this error, and how it's shared among the steps is unknown.", "A random 75 early fragments were searched again, about three times as hard and from another seed. In rev-vdW-DF2 that found a state over 0.1 eV lower (3% of a mean formation energy) in 6 of them, by at most 0.8 eV. The larger ones among them had had about 50 to 65 starts on PET-MAD, where later ones have 112."], "first_starts_that_became_something_else_on_PET-MAD": {"Al(Me-amd)* + C2H5*": 2, "Al(CH3CNCH3)(C2H5)(CH3N)*": 1}, "formation_energy_eV": {"reaction": "Al(solid) + 6 CH4(g) + 2 NH3(g) → Al(Me-amd)(C2H5)* + 8 H2(g)", "rev-vdW-DF2": 2.5, "r²SCAN+rVV10": 2.88, "optB88-vdW": 2.26, "RPBE": 5.35, "range": "3.09 eV, 95% of their mean size (0.62 eV without RPBE)", "signs": "agree"}, "in_rev-vdW-DF2": {"bonded": "Al to 2 Al and 2 Ir; N to 1 Al; N to 1 Ir", "bonds_to_the_slab_Å": {"Al1–Ir(s)": [2.48, 2.59], "Al1–Al(s)": [2.71, 3.05], "N13–Al(s)": [2.05], "N19–Ir(s)": [2.17]}, "own_bonds_Å": {"Al1–C2": 1.99, "C2–C5": 1.53, "Al1–N13": 2.07, "C9–N13": 1.5, "N13–C14": 1.4, "C14–C15": 1.51, "C14–N19": 1.31, "N19–C20": 1.47}, "bader_charge_e": 0.57, "bader_charges_e": {"Al1": 2.09, "C2": -0.64, "C5": 0.03, "C9": 0.27, "N13": -1.44, "C14": 0.96, "C15": 0.02, "N19": -1.09, "C20": 0.29}, "work_function_eV": {"clean": 5.22, "with_it": 3.8}, "d_band_centre_of_the_bonded_atoms_when_clean_eV": -1.69, "largest_move_of_a_slab_atom_Å": 0.18, "poses_and_their_eV_above_it_on_the_structures_mesh": [["Al to 2 Al and 2 Ir; N to 1 Al; N to 1 Ir", 0.0], ["Al to 2 Al and 2 Ir; N to 1 Al (×2)", 0.04], ["Al to 2 Al and 1 Ir; N to 1 Al (×2); C to 1 Ir", 0.07], ["Al to 1 Al and 1 Ir; N to 1 Ir", 0.07], ["Al to 1 Al and 1 Ir; N to 1 Al; C to 1 Ir; N to 1 Ir", 0.15]], "structure_Å": "Al1 0.00 0.00 1.86; C2 0.72 -0.48 3.65; H3 -0.08 -0.95 4.24; H4 0.98 0.46 4.17; C5 1.95 -1.39 3.62; H6 1.74 -2.34 3.10; H7 2.32 -1.65 4.63; H8 2.79 -0.93 3.07; C9 -2.70 0.13 2.88; H10 -3.74 0.44 2.71; H11 -2.48 0.11 3.96; H12 -2.57 -0.89 2.49; N13 -1.77 1.04 2.14; C14 -1.78 2.31 2.73; C15 -1.40 2.40 4.19; H16 -1.08 1.42 4.56; H17 -0.55 3.09 4.32; H18 -2.23 2.76 4.82; N19 -2.09 3.37 2.02; C20 -2.09 4.67 2.70; H21 -1.36 5.34 2.21; H22 -1.87 4.61 3.77; H23 -3.09 5.13 2.58; Al(s) -1.79 1.01 0.09; Al(s) 1.87 -1.44 -0.08; Ir(s) 0.95 1.03 -0.19; Ir(s) -0.76 -1.42 -0.16; Ir(s) -2.54 3.51 -0.09"}, "run_times": ["a search for a fragment's poses with the learned potential PET-MAD (87 atoms): 917 s on 16 vCPUs (Intel Xeon).", "relaxations with a learned potential, and not DFT (87 atoms): 38 s on one shared H100.", "rev-vdW-DF2 relaxation of a slab, 6 runs (64 to 87 atoms): 18 to 230 s each on 16 vCPUs (AMD EPYC, Intel Xeon).", "rev-vdW-DF2 single point on a slab, with a search for lower electronic states, 4 runs (64 to 87 atoms): 13 to 178 s each on 16 vCPUs (AMD EPYC).", "r²SCAN+rVV10 single point on a slab, with a search for lower electronic states, 2 runs (64 to 87 atoms): 79 to 264 s each on 16 vCPUs (AMD EPYC, Intel Xeon).", "optB88-vdW single point on a slab, with a search for lower electronic states, 2 runs (64 to 87 atoms): 30 to 123 s each on 16 vCPUs (AMD EPYC, Intel Xeon).", "RPBE single point on a slab, with a search for lower electronic states, 2 runs (64 to 87 atoms): 19 to 127 s each on 16 vCPUs (AMD EPYC, Intel Xeon).", "rev-vdW-DF2 force constants of an adsorbate by finite differences in the DFT code, 4 runs (87 atoms): 381 to 1,161 s each on 16 vCPUs (AMD EPYC, Intel Xeon)."]}